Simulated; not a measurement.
{"formula": "RbTiICl4", "space_group": "C2/m", "property": "orbital make-up of the electronic states", "method": {"name": "r²SCAN+rVV10, with Löwdin's projections of the states", "program": "our DFT code", "known_error": "In our tests on 61 crystals, our DFT code and VASP agreed within 0.05 eV on a centre and 1 point on a share nine times in ten, but another choice of orbitals often changes a share by 10 to 60% of itself, and typically moves a centre by 0.1 eV, or by 0.3 for an early metal's d and 0.7 for a metal's p."}, "notes": ["Our DFT code projects the states on free atoms' orbitals, made orthogonal by Löwdin's method, and our own script averages over energy, so counts and shares are approximate.", "A shell's centre is the mean energy of the middle 80% of its filled states, over all its element's atoms, and its marks are the means around their 10% and 90% points. Its count includes its share of the bonds, so a formally empty shell has one too.", "Energies are from the valence-band top, and states are counted down to −17 eV. A shell may have gaps between its marks, so its centre is a mean and needn't be a level. Weight in a distant band can pull a mark far out, and the centre too.", "The shares of the highest filled and the lowest empty state are means over any states that are degenerate with them. Those within 0.3 eV can differ, since a flatter band nearby can outweigh that state.", "The rest of the states lies in shells that aren't named, such as most elements' outer s, or in no orbital, as between the atoms. Most metals' empty p shells aren't projected on, so their neighbours' counts and shares take in part of that weight.", "These states are calculated without spin–orbit coupling, which would split I 5p and Rb 4p.", "The remaining notes are on the crystal's structure and ground state.", "The gap of a halide in r²SCAN+rVV10 is typically 25 to 35% too narrow, by our tests.", "With spin–orbit coupling a gap in r²SCAN+rVV10 is usually too narrow, so it needn't be nearer the real one than the gap without."], "values": {"filled_shells": {"Rb 4p": {"electrons_per_atom": 6.0, "centre_eV": -9.34, "lower_mark_eV": -9.4, "upper_mark_eV": -9.3}, "Ti 3d": {"electrons_per_atom": 2.5, "centre_eV": null, "lower_mark_eV": null, "upper_mark_eV": -1.9}, "I 5p": {"electrons_per_atom": 5.5, "centre_eV": -0.45, "lower_mark_eV": -2.3, "upper_mark_eV": 0.0}, "Cl 3p": {"electrons_per_atom": 5.4, "centre_eV": -2.46, "lower_mark_eV": -3.5, "upper_mark_eV": -1.1}}, "shares_within_0.3_eV_of_the_valence_band_top_percent": {"I 5p": 83, "Cl 3p": 15, "Ti 3d": 1, "the rest": 2}, "shares_within_0.3_eV_of_the_conduction_band_bottom_percent": {"Ti 3d": 81, "Cl 3p": 14, "I 5p": 3, "the rest": 2}, "shares_of_the_highest_filled_state_percent": {"I 5p": 85, "Cl 3p": 12, "Ti 3d": 1, "the rest": 1}, "shares_of_the_lowest_empty_state_percent": {"Ti 3d": 82, "Cl 3p": 14, "I 5p": 1, "the rest": 3}}, "structure": {"cell": {"a": 15.03, "b": 7.321, "c": 9.674, "beta": 113.36}, "sites": [["Rb", "4i", 0.175, 0, 0.2522], ["Ti", "4i", 0.1755, 0, 0.773], ["I", "4i", 0.3258, 0, 0.6677], ["Cl", "4i", 0.0611, 0, 0.8774], ["Cl", "4i", 0.2941, 0, 1.0043], ["Cl", "8j", 0.1171, 0.2541, 0.6449]], "relaxed_in": "r²SCAN+rVV10", "starting_structure": "a calculated one from the Alexandria database"}, "ground_state": {"method": "r²SCAN+rVV10", "program": "our DFT code", "energy_above_hull_meV_per_atom": 78, "magnetic_order": "none"}, "notes_on_the_results": {"notes": ["Part of Ti 3d lies far down, among the s bands, which pull its lower mark down to −7.7 eV, and can pull its centre too, which comes out at −3.00 eV, so neither is given as a value.", "The highest energy at which Rb 4p holds most of the states is −9.22 eV, and the next band begins 5.15 eV above that."]}, "run_times": {"this_property": ["Our DFT code, r²SCAN+rVV10 single point with density of states (14 atoms, 48 k-points, 567-point k-mesh for the density of states): 79 s on 16 vCPUs (Intel Xeon)."]}}